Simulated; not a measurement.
{"formula": "Hf(SO4)2", "space_group": "Pnma", "property": "electronic permittivity and Born charges", "method": {"name": "HSE06 perturbation theory, with the ions held, on the structure from r²SCAN", "program": "dft", "known_error": "In our tests of HSE06 on 19 crystals without moments, the electronic permittivity was typically 2% from the measured one, and at worst 35% too low."}, "notes": ["The indices and the reflectance, at normal incidence, hold well below the gap and above the vibrations, and the polarisability is by Clausius and Mossotti's relation. A single permittivity is a mean over directions, and the single index and the reflectance follow from the mean electronic permittivity. The principal indices are listed lowest first, and the birefringence is their spread.", "Tensors have x along a and y in the plane of a and b, and a Born tensor is that of the atom at its site's listed position, with a row for each direction of the field. An element's sites are numbered in the structure's order.", "The structure's stability wasn't tested in HSE06.", "The values leave out spin–orbit coupling.", "The remaining notes are on the crystal's structure and ground state.", "The gap in r²SCAN is typically 20 to 30% too narrow, by our tests."], "values": {"electronic_permittivity": 3.0, "refractive_index": 1.73, "principal_refractive_indices": [1.714, 1.737, 1.748], "birefringence": 0.034, "reflectance_below_the_gap": 0.072, "electronic_polarisability_Å3_per_formula_unit": 12.2, "electronic_permittivity_tensor": [[3.02, 0, 0], [0, 3.06, 0], [0, 0, 2.94]], "born_charges_e": [{"site": "Hf", "mean": 5.9, "tensor": [[5.96, 0, -0.3], [0, 6.13, 0], [0.09, 0, 5.61]]}, {"site": "S1", "mean": 4.42, "tensor": [[4.27, 0, 0.79], [0, 4.49, 0], [-0.57, 0, 4.49]]}, {"site": "S2", "mean": 4.31, "tensor": [[4.33, 0, -0.65], [0, 4.79, 0], [0.14, 0, 3.81]]}, {"site": "O1", "mean": -1.83, "tensor": [[-1.88, 0, -1.43], [0, -1.06, 0], [-1.03, 0, -2.54]]}, {"site": "O2", "mean": -1.3, "tensor": [[-1.34, 0, 0.43], [0, -1.07, 0], [0.57, 0, -1.49]]}, {"site": "O3", "mean": -1.77, "tensor": [[-1.4, 0, 0.48], [0, -1.0, 0], [0.82, 0, -2.9]]}, {"site": "O4", "mean": -1.91, "tensor": [[-3.62, 0, 0.38], [0, -0.99, 0], [0.09, 0, -1.13]]}, {"site": "O5", "mean": -2.02, "tensor": [[-1.98, 1.25, 0.16], [1.55, -3.0, -0.24], [0.17, -0.2, -1.08]]}, {"site": "O6", "mean": -1.89, "tensor": [[-1.18, 0.64, -0.55], [0.42, -2.64, 1.27], [-0.24, 1.14, -1.84]]}]}, "structure": {"cell": {"a": 8.594, "b": 5.447, "c": 10.913}, "sites": [["Hf", "4c", 0.2448, 0.25, 0.1036], ["S", "4c", 0.1467, 0.25, 0.4072], ["S", "4c", 0.4986, 0.25, 0.6554], ["O", "4c", 0.07, 0.25, 0.9677], ["O", "4c", 0.1077, 0.25, 0.746], ["O", "4c", 0.2612, 0.25, 0.307], ["O", "4c", 0.4869, 0.25, 0.1428], ["O", "8d", 0.1057, 0.5327, 0.1621], ["O", "8d", 0.1674, 0.0287, 0.4825]], "relaxed_in": "r²SCAN", "starting_structure": "a calculated one from the Materials Cloud three-dimensional crystals database, as copied in the data set Massive Atomic Diversity"}, "ground_state": {"method": "r²SCAN", "program": "dft", "energy_above_hull_meV_per_atom": 0, "magnetic_order": "none"}, "run_times": {"this_property": ["HSE06 single point (44 atoms, 8 k-points): 30 s on 16 vCPUs (AMD EPYC).", "HSE06 DFPT permittivity and Born charges with their ground state (44 atoms, 8 k-points, further k-points of its own for the field's response): 2.2 min on 32 vCPUs (AMD EPYC).", "Together these used 79 vCPU-minutes."]}}